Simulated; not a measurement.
{"formula": "SrRuGe3", "space_group": "I4mm", "property": "Mössbauer parameters", "of": {"nucleus": "99Ru"}, "method": {"name": "r²SCAN", "program": "dft", "known_error": "In our tests its isomer shifts missed 11 measured ones by 0.06 mm/s on average, of a range of 1.9."}, "notes": ["The parameters are for atoms at rest. Velocities are for the γ ray of 89.4 keV. The coupling is eQVzz, for the excited level's tabulated quadrupole moment Q of +231 mb (Stone, IAEA, INDC(NDS)-0833, 2021).", "The isomer shift is against Ru metal, from the density at the nucleus by a straight line that is fitted to the measured shifts of 11 sites. Four of those are complex ions, which we calculated in salts of our own choice. We haven't compared this nucleus's calculated couplings with measured ones."], "values": {"sites": {"Ru": {"isomer_shift_mm_per_s": -0.3, "quadrupole_coupling_mm_per_s": 0.26, "Vzz_1e21_V_per_m2": 3.31, "asymmetry": 0, "Vzz_axis": "along c (towards a neighbouring Ge)"}}}, "structure": {"cell": {"a": 4.47, "c": 10.153}, "sites": [["Sr", "2a", 0, 0, 0], ["Ru", "2a", 0, 0, 0.3484], ["Ge", "2a", 0, 0, 0.5829], ["Ge", "4b", 0, 0.5, 0.2464]], "relaxed_in": "r²SCAN", "starting_structure": "a calculated one from the Alexandria database"}, "ground_state": {"method": "r²SCAN", "program": "dft", "energy_above_hull_meV_per_atom": 63, "magnetic_order": "none"}, "notes_on_the_results": {"notes": ["By Löwdin's projections, Ru's d orbitals hold 7.52 electrons, and dxy + dx²−y² − (dxz + dyz)/2 − dz² is +0.06, with z along the axis of Vzz. These counts move charge from anions to cations, so they compare only between sites with like neighbours, and to about 0.03 electron. A positive imbalance makes Vzz more positive, but uneven p orbitals, which aren't counted, often outweigh it."]}, "run_times": {"this_property": ["r²SCAN single point with electric field gradients, 2 runs (5 atoms): 22 s (2,025 k-points) and 43 s (3,888 k-points) on 4 vCPUs (AMD EPYC).", "r²SCAN single point (5 atoms, 864 k-points): 24 s on 4 vCPUs (AMD EPYC).", "Together these used 5.9 vCPU-minutes."]}}